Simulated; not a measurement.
{"formula": "La4SbP2O", "space_group": "Cmcm", "property": "orbital make-up of the electronic states", "method": {"name": "r²SCAN+rVV10, with Löwdin's projections of the states", "program": "our DFT code", "known_error": "In our tests on 61 crystals, our DFT code and VASP agreed within 0.05 eV on a centre and 1 point on a share nine times in ten, but another choice of orbitals often changes a share by 10 to 60% of itself, and typically moves a centre by 0.1 eV, or by 0.3 for an early metal's d and 0.7 for a metal's p."}, "notes": ["Our DFT code projects the states on free atoms' orbitals, made orthogonal by Löwdin's method, and our own script averages over energy, so counts and shares are approximate.", "A shell's centre is the mean energy of the middle 80% of its filled states, over all its element's atoms, and its marks are the means around their 10% and 90% points. Its count includes its share of the bonds, so a formally empty shell has one too.", "What a shell has below the lowest energy that is counted, as in the 2s bands of N, O and F, is left out, so its count can be short.", "Energies are from the Fermi level, and states are counted down to −12 eV, or −17 for Sb 5s. A shell may have gaps between its marks, so its centre is a mean and needn't be a level. Weight in a distant band can pull a mark far out, and the centre too.", "Densities of states are of both spins, and are converged to about 5%, except beside narrow peaks and in dips. Those at the Fermi level are averaged over about 0.1 eV, so beside a steep edge they take in its tail.", "The rest of the states lies in shells that aren't named, such as most elements' outer s, or in no orbital, as between the atoms. Most metals' empty p shells aren't projected on, so their neighbours' counts and shares take in part of that weight.", "The d shell of La is wide enough to take in part of the neighbours' states, so its weight in the filled states and at the Fermi level can be too high.", "The f shell of La is empty in the free atom, so its count is mixed in from other states, and its weight in the filled states and at the Fermi level depends much on the projection.", "These states are calculated without spin–orbit coupling, which would split Sb 5p."], "structure": {"cell": {"a": 4.281, "b": 14.099, "c": 14.713}, "sites": [["La", "4a", 0, 0, 0], ["La", "4c", 0, 0.4247, 0.25], ["La", "8f", 0, 0.2639, 0.6223], ["Sb", "4c", 0, 0.1053, 0.25], ["P", "8f", 0, 0.366, 0.0561], ["O", "4c", 0, 0.8377, 0.25]], "relaxed_in": "r²SCAN+rVV10", "starting_structure": "a calculated one from the Alexandria database"}, "values": {"filled_shells": {"La 5d": {"electrons_per_atom": 1.8, "centre_eV": -3.01, "lower_mark_eV": -7.8, "upper_mark_eV": -0.7}, "La 4f": {"electrons_per_atom": 0.2, "centre_eV": -2.53, "lower_mark_eV": -5.6, "upper_mark_eV": -0.9}, "Sb 5s": {"electrons_per_atom": 1.5, "centre_eV": -8.96, "lower_mark_eV": -9.1, "upper_mark_eV": -8.7}, "Sb 5p": {"electrons_per_atom": 3.9, "centre_eV": -2.11, "lower_mark_eV": -3.1, "upper_mark_eV": -1.4}, "P 3p": {"electrons_per_atom": 3.8, "centre_eV": -2.52, "lower_mark_eV": -3.4, "upper_mark_eV": -1.8}, "O 2p": {"electrons_per_atom": 4.7, "centre_eV": -4.75, "lower_mark_eV": -5.1, "upper_mark_eV": -3.7}}, "states_at_the_fermi_level_per_eV_per_atom": 0.42, "mean_states_per_eV_per_atom_in_ranges_from_the_fermi_level": {"−1.5 to 0 eV": 0.15, "−0.3 to 0 eV": 0.34, "0 to 0.3 eV": 0.43, "0 to 1.5 eV": 0.66}, "shares_at_the_fermi_level_percent": {"La 5d": 83, "La 4f": 7, "P 3p": 3, "Sb 5p": 2, "O 2p": 2, "the rest": 4}, "states_at_the_fermi_level_per_eV_per_atom_of_its_element": {"La 5d": 0.7, "La 4f": 0.055, "Sb 5s": 0.003, "Sb 5p": 0.06, "P 3p": 0.045, "O 2p": 0.058}}, "ground_state": {"method": "r²SCAN+rVV10", "program": "our DFT code", "energy_above_hull_meV_per_atom": 24, "magnetic_order": "none"}, "notes_on_the_results": {"notes": ["Within 1.5 eV of the Fermi level the density of states, per eV and atom and averaged over about 0.1 eV, is highest (1.47) at the upper end of that range. Within 1.5 eV of the Fermi level it is lowest (0.021) at −0.60 eV."]}, "run_times": {"this_property": ["Our DFT code, r²SCAN+rVV10 single point with density of states (16 atoms, 243 k-points, 1,280-point k-mesh for the density of states): 83 s on 16 vCPUs (AMD EPYC)."]}}